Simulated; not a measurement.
{"step": "H2O* → OH* + H*", "covered_by": "CO*, 10 in the cell, or 9.8 a nm²", "face": "Ru(0001)", "about": "Part of a network of reactions for the thermal atomic layer deposition of Ru on itself. The slab was cut from the crystal at rev-vdW-DF2's lattice (a = 2.711, c = 4.276 Å), and is 6.4 Å thick, with its lowest 50% of atoms held. In rev-vdW-DF2's tests of this slab with Cl, CO and an adatom, a finer k-mesh than the energies' moved an energy of adsorption by up to 0.01 eV (0.5%), a wider cell (where the site was the same) by 0.01 eV (0.6%), and more held layers by 0.07 eV (3.3%), where the percentages are of those energies' mean size.", "method": "Plane-wave PAW DFT in our DFT code. rev-vdW-DF2 made the structures and vibrations, from starts that learned potentials proposed, and r²SCAN+rVV10, optB88-vdW and RPBE are single points on those structures. optB88-vdW is close kin to rev-vdW-DF2, so their agreement shows little. RPBE has no dispersion, so it binds large fragments too weakly, to the slab and to each other. A star marks what is adsorbed. Energies are electronic, with no zero-point energy unless they say so. PET-MAD ran with D3 dispersion. The slab is Ru64, with its lowest 32 atoms held, in a cell of 1.02 nm² by 22.5 Å, with a dipole correction. Its k-mesh is 2×2 shifted for structures and 3×3 shifted for energies, which are extrapolated from a Gaussian smearing of 0.2 eV. Each energy had a search for lower electronic states. rev-vdW-DF2's also tested for a magnet, and the other methods have spin only where it found one. In a bond or a structure the slab's atoms are marked (s) and the layer's (l), and z is from the slab's highest atom under the layer alone. Atoms count as bonded within 1.22 times the sum of their covalent radii plus 0.1 Å, and hollows of different stacking aren't told apart. Wavenumbers are with the slab held still, so by the reduced mass the stretch of a bond to one of its atoms is too low, by up to about half where that atom is much the lighter. The layer is held still too, so the stretch of a heavy atom's bond to one of its light atoms can be several times too low. The layer's copies are spectators, and whatever the equation names is added to them. Every structure has that same count, which stay whole on the slab but are arranged anew, and its energy is taken against the layer alone, as its own search arranged it, which needn't be the lowest way. What is added can squeeze the spectators into the rest of a small cell, which can cost more than on a wide face at this coverage. Only a metal atom that is added, bare or in a complex, may bond to spectators, and not if one of its ligands is their like. Any other bond to one counts as another species, and so as another step. Whether such a layer would form, or last at a process's temperature, isn't tested here. Each reactant and product is at its lowest found, in a cell of its own with the whole layer.", "the_layer_alone_in_rev-vdW-DF2": {"copies_by_their_bonds": {"C to 3 Ru": 7, "C to 1 Ru": 3}}, "search": "The learned potential PET-MAD began 18 scans and 40 guesses with the bonds half made, tried tops in 112 further arrangements of the spectators, and refined the lowest. DFT tried 3 of its lowest paths, and a lower one may exist. Moves between sites, of the spectators too, are taken to be faster than the step.", "known_errors": ["Against 15 barriers of small molecules on Ru, Rh, Ir and NiAl, derived from measurements (three are those of functionals that match molecular beams, one of them RPBE), the mean absolute error was 0.41 eV (46% of the mean size) in rev-vdW-DF2, 0.50 (55%) in r²SCAN+rVV10, 0.35 (39%) in optB88-vdW and 0.16 (18%) in RPBE. On average rev-vdW-DF2 put the 7 from the gas 0.56 eV (77%) too low, the 5 splittings on the surface 0.29 eV (31%) too low and the 3 recombinations 0.28 eV (22%) too high. In rev-vdW-DF2, 29 differences between them of over 0.2 eV (0.87 on average) were 58% off, and 86% had the right sign. So rev-vdW-DF2 missed our pass mark (0.2 eV and 25%, with differences under 50% off and 85% right in sign). RPBE met it. Trends between faces are barely tested. No measured case had a halogen, a precursor or a large ligand, or was on Mo or a silicide.", "That check is of clean faces. Among spectators only two values were checked, water's binding among O on Ru and CO's barrier to burning among O on Rh (with 0.44 of a layer, against the measured 0.5), and the mean absolute error was 0.18 eV (20% of the mean size) in rev-vdW-DF2, 0.33 (37%) in r²SCAN+rVV10, 0.18 (21%) in optB88-vdW and 0.27 (30%) in RPBE. These are too few for a pass.", "A lower arrangement may exist. A fragment that is no step's reactant has seldom had such a start.", "Of 161 random states and tops on covered faces, a search twice as long from another seed found one lower by over 0.1 eV for 29 (18%), by 1.12 eV at most, and only a higher one for 25. It found one for 1 of the 2 that had none.", "In 14 random cases with no spin in the narrower cells, VASP's r²SCAN+rVV10 gave the saddles' heights over their two ends within 0.008 eV of this program's on average (1.0% of their mean size), and 0.04 eV at worst."], "outcome": "The top is a saddle that was converged on DFT's forces, with a negative curvature along its mode. DFT relaxations from its two sides gave the structures before and after it. Those could stop at 0.05 eV/Å, so either may be a shelf and no true minimum.", "top_above_the_reactants_eV": {"covered": {"rev-vdW-DF2": 1.36, "r²SCAN+rVV10": 1.48, "optB88-vdW": 1.4, "RPBE": 1.43, "range": "0.12 eV, 8% of their mean size (0.12 eV without RPBE)"}, "clean": {"rev-vdW-DF2": 0.81, "r²SCAN+rVV10": 0.87, "optB88-vdW": 0.84, "RPBE": 0.89}}, "top_above_the_free_molecule_eV": {"covered": {"rev-vdW-DF2": 0.28, "r²SCAN+rVV10": 0.24, "optB88-vdW": 0.32, "RPBE": 1.16, "range": "0.92 eV, 184% of their mean size (0.08 eV without RPBE)", "signs": "agree"}, "clean": {"rev-vdW-DF2": 0.2, "r²SCAN+rVV10": 0.12, "optB88-vdW": 0.23, "RPBE": 0.72}}, "top_above_the_products_eV": {"covered": {"rev-vdW-DF2": 1.32, "r²SCAN+rVV10": 1.52, "optB88-vdW": 1.38, "RPBE": 1.24, "range": "0.28 eV, 21% of their mean size (0.20 eV without RPBE)"}, "clean": {"rev-vdW-DF2": 1.34, "r²SCAN+rVV10": 1.49, "optB88-vdW": 1.33, "RPBE": 1.17}}, "reaction_energy_eV": {"covered": {"rev-vdW-DF2": 0.04, "r²SCAN+rVV10": -0.04, "optB88-vdW": 0.02, "RPBE": 0.19, "range": "0.23 eV, of values near zero (0.08 eV without RPBE)", "signs": "differ"}, "clean": {"rev-vdW-DF2": -0.53, "r²SCAN+rVV10": -0.62, "optB88-vdW": -0.49, "RPBE": -0.28}}, "rise_of_the_top_from_the_clean_face_eV": {"rev-vdW-DF2": 0.08, "r²SCAN+rVV10": 0.12, "optB88-vdW": 0.09, "RPBE": 0.44, "range": "0.36 eV, 197% of their mean size (0.04 eV without RPBE)", "signs": "agree"}, "rates": {"about": "By transition-state theory, at kT/h over the highest in free energy of the top and the two sides, with no tunnelling, diffusion or count of equivalent paths. Where two fragments meet, a constant is per site, and is to be multiplied by both coverages. The adsorbate's atoms vibrate harmonically on a rigid slab, with imaginary modes and those under 50 cm⁻¹ raised to that, which understates the entropy of what is loosely bound. They leave out the layer's own vibrations and the entropy of its arrangements.", "°C": [200, 300, 400], "forward": {"rev-vdW-DF2_zero_point_change_to_the_top_eV": -0.23, "rev-vdW-DF2_prefactor_over_the_top_at_300_°C_per_s": "8.6e+12", "log10_rate_constant_per_s": {"rev-vdW-DF2": [0.8, 3.0, 4.6], "r²SCAN+rVV10": [-0.5, 1.9, 3.6], "optB88-vdW": [0.4, 2.6, 4.2], "RPBE": [0.1, 2.4, 4.0], "range": [1.3, 1.1, 1.0], "range_without_RPBE": [1.3, 1.1, 1.0]}}, "backward": {"rev-vdW-DF2_zero_point_change_to_the_top_eV": -0.07, "rev-vdW-DF2_prefactor_over_the_top_at_300_°C_per_s": "1.5e+13", "log10_rate_constant_per_s": {"rev-vdW-DF2": [-0.3, 2.1, 3.8], "r²SCAN+rVV10": [-2.4, 0.4, 2.3], "optB88-vdW": [-0.9, 1.6, 3.4], "RPBE": [0.7, 2.9, 4.5], "range": [3.1, 2.5, 2.2], "range_without_RPBE": [2.1, 1.7, 1.5]}}, "from_the_gas": {"about": "Of an ideal gas that is trapped at every collision, and then either leaves or takes this step, on 15 sites a nm². It assumes a free way to where the path begins, which may be a ready hole in the layer, so the real chance may be orders of magnitude lower.", "collisions_per_site_and_s_at_10_Pa": [19000.0, 17000.0, 16000.0], "log10_chance_per_collision_if_the_way_in_is_free": {"rev-vdW-DF2": [-4.9, -4.5, -4.2], "r²SCAN+rVV10": [-4.5, -4.2, -3.9], "optB88-vdW": [-5.3, -4.9, -4.5], "RPBE": [-14.3, -12.3, -10.8], "range": [9.8, 8.1, 6.9], "range_without_RPBE": [0.8, 0.7, 0.6]}}}, "in_rev-vdW-DF2": {"apart": {"H2O*": "O to 1 Ru", "H*": "H to 3 Ru", "OH*": "O to 3 Ru"}, "along_the_path": {"before": {"eV_against_the_top_on_the_structures_mesh": -1.35, "parting_O1–H2_Å": 0.99, "bonded": "O to 1 Ru"}, "top": {"eV_against_the_top_on_the_structures_mesh": 0.0, "parting_O1–H2_Å": 1.5, "bonded": "O to 1 Ru; H to 2 Ru"}, "after": {"eV_against_the_top_on_the_structures_mesh": -0.69, "parting_O1–H2_Å": 3.09, "bonded": "O to 1 Ru; H to 3 Ru"}}, "at_the_top": {"bonds_to_the_slab_Å": {"O1–Ru(s)": [2.06], "H2–Ru(s)": [1.93, 1.96]}, "own_bonds_Å": {"O1–H3": 0.98}, "bader_charge_e": -0.3, "bader_charges_e": {"O1": -0.96, "H2": 0.09, "H3": 0.57}, "work_function_eV": {"the_layer_alone": 6.91, "with_it": 6.86}, "wavenumbers_cm-1": "1103i 167 234 443 467 688 784 897 3546", "to_the_nearest_spectators_Å": ["H3–O(l) 2.19", "H3–C(l) 2.72", "O1–C(l) 2.93"], "structure_Å": "O1 0.00 0.00 1.91; H2 -1.14 0.71 1.23; H3 0.47 0.71 2.41; Ru(s) 0.43 -0.15 -0.09; Ru(s) -2.29 -0.13 -0.06; Ru(s) -0.96 2.17 -0.06; O(l) 0.38 2.88 2.57; C(l) 2.97 1.30 1.51; C(l) -2.23 -1.84 1.42"}}, "doubts": ["The barrier to getting through the layer from the gas has no estimate here, and may be what limits this step."], "run_times": ["a search for a fragment's layers with the learned potential PET-MAD (104 atoms): 2,716 s on 16 vCPUs (AMD EPYC).", "anneals by molecular dynamics, and relaxations with a learned potential, and not DFT (84 atoms): 67 s on one shared H100.", "relaxations with a learned potential, and not DFT (84 atoms): 2 s on one shared H100.", "rev-vdW-DF2 relaxation of a slab in our DFT code, 4 runs (84 atoms): 60 to 220 s each on 16 vCPUs (AMD EPYC, Intel Xeon).", "rev-vdW-DF2 single point on a slab in our DFT code, with a search for lower electronic states, 3 runs (84 to 87 atoms): 22 to 241 s each on 16 vCPUs (AMD EPYC).", "a search for a fragment's poses with the learned potential PET-MAD (67 atoms): 61 s on 16 vCPUs (AMD EPYC).", "a search for a step's saddles with the learned potential PET-MAD, 2 runs (67 to 87 atoms): 296 to 982 s each on 16 vCPUs (AMD EPYC).", "a search for a fragment's poses among spectators with the learned potential PET-MAD (87 atoms): 357 s on 16 vCPUs (Intel Xeon).", "rev-vdW-DF2 search for a saddle and its ends in our DFT code, with the learned potential PET-MAD choosing the steps (87 atoms): 1,134 s on 16 vCPUs (AMD EPYC).", "r²SCAN+rVV10 single point on a slab in our DFT code, with a search for lower electronic states, 2 runs (84 to 87 atoms): 121 to 137 s each on 16 vCPUs (AMD EPYC).", "optB88-vdW single point on a slab in our DFT code, with a search for lower electronic states, 2 runs (84 to 87 atoms): 42 to 54 s each on 16 vCPUs (AMD EPYC).", "RPBE single point on a slab in our DFT code, with a search for lower electronic states, 2 runs (84 to 87 atoms): 32 to 46 s each on 16 vCPUs (AMD EPYC).", "rev-vdW-DF2 force constants of an adsorbate by finite differences in our DFT code (87 atoms): 200 s on 16 vCPUs (AMD EPYC)."]}